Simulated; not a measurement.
{"formula": "BaTi2TeO8", "space_group": "C2/m", "property": "spin–orbit splittings at the band edges", "method": {"name": "r²SCAN with spin–orbit coupling", "program": "dft", "known_error": "In our tests on 11 semiconductors with no atom heavier than tellurium, r²SCAN's split-off energies were typically 5% under the measured ones (in Carrier and Wei, arXiv:cond-mat/0403409), while its gaps are usually too narrow, and its spin splittings have had only one test against measurement (Sakano et al., arXiv:1205.3005)."}, "notes": ["The bands, and so the gap, were made self-consistent with spin–orbit coupling, with no atom moved.", "The crystal has an inversion, which with time reversal keeps every level twofold, so no band's spins are split.", "Coordinates of k are in the reciprocal axes of the conventional cell.", "The remaining notes are on the crystal's structure and ground state.", "In a wide-gap oxide of Ti, V, Nb, Ta, Mo or W, the gap in r²SCAN is typically 0 to 15% below the measured edge of absorption, by our tests."], "values": {"r²SCAN_gap_without_the_coupling_eV": 3.76, "r²SCAN_gap_with_the_coupling_eV": 3.76, "valence_top_at": "zone-boundary point k = (0, 0, 0.5)", "conduction_bottom_at": "near k = (0, 0.58, 0)", "valence_spin_splitting_meV": 0, "valence_spin_splitting_coefficient_α_eV_Å": 0, "conduction_spin_splitting_meV": 0, "conduction_spin_splitting_coefficient_α_eV_Å": 0}, "structure": {"cell": {"a": 8.63, "b": 5.788, "c": 7.704, "beta": 92.5}, "sites": [["Ba", "2a", 0, 0, 0], ["Ti", "4i", 0.3708, 0, 0.7017], ["Te", "2c", 0, 0, 0.5], ["O", "4i", 0.2188, 0, 0.5289], ["O", "4i", 0.3078, 0, 0.907], ["O", "8j", 0.0112, 0.2285, 0.3197]], "relaxed_in": "r²SCAN", "starting_structure": "a calculated one from the Alexandria database"}, "ground_state": {"method": "r²SCAN", "program": "dft", "energy_above_hull_meV_per_atom": 115, "magnetic_order": "none"}, "notes_on_the_results": {"notes": ["Without the coupling, neither edge is a threefold level that lies clear of the other bands, so no split-off energy is given."]}, "run_times": {"this_property": ["r²SCAN+SOC single point with band energies (12 atoms, 48 k-points, with a search for the band edges over many further k-points): 12 s on 16 vCPUs (AMD EPYC)."]}}